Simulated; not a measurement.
{"subject": "A step of wet etching: the Ge–H bond of GeH₂(SiH₃)–H, attacked in water by HF₂⁻ with NH₄⁺, with 3 further water molecules", "context": "The cluster is a free molecule that stands for one site of SiGe, with no lattice to hold it. The etchant is met in buffered HF. Clusters and etchants are crossed systematically, so this needn't be a workable etch, and one step's rate isn't a film's etch rate.", "cluster_smiles": "[SiH3][GeH2:1][H:2]", "etchant_smiles": "[F-:3].F.[NH4+]", "numbered_atoms": "1 is the centre, 2 leaves it, and 3 or an atom like it attacks. Protons on N, O, S and halogens are free to move, so the names are of the starting forms.", "total_charge": 0, "method": {"search": "A learned potential (OrbMol-v2), with a correction for the solvent that we fitted to DFT, searched at random for the complexes, intermediates and saddles, with protons passing directly or by way of the other molecules. It kept only paths on which the named etchant breaks the named bond, though a water may bind the centre too, and which leave the cluster's other bonds whole. So an attack by another of the molecules, on another bond or on a capping group may be faster. Most of that search ran on a quicker network that we taught to copy the potential, which then refined the lowest. All structures are closed shells, so no path by way of radicals, or of the solid's own electrons and holes, was searched.", "structures_and_vibrations": "B3LYP-D4 in PySCF, in a C-PCM continuum of water with SMD's radii (but at least 2 Å for metals), then converged the lowest candidates, followed each saddle downhill to both its ends by relaxations in short steps, and gave the vibrations, by differences of its forces. Its basis is def2-SVP on H to F, and def2-TZVP on heavier atoms without the main groups' f functions, with diffuse functions on N, chalcogens and halogens. Every structure, vibration and energy here is from DFT or beyond. ", "energies": "Final energies are single points by PySCF, in the def2-TZVPD basis with density fitting, in SMD's continuum of water at 25 °C, with SMD18's radii for Br and I and at least 2 Å for each metal. Elements past Kr have def2's scalar-relativistic core potentials, and there is no other relativity, no spin–orbit coupling and no counterpoise correction. The second continuum is C-PCM, with 1.2 times the van der Waals radii (1.32 Å for H, and at least 2.4 Å for metals) and no surface tensions. The values in a vacuum are on the same structures. There most ions with two or more negative charges don't bind their last electrons, which only the basis holds in. CCSD(T) is a composite estimate of its basis limit in a vacuum, with ωB97M-V's solvation energy added: Hartree–Fock in quadruple zeta, MP2's correlation extrapolated from triple and quadruple zeta (both by PySCF), and Psi4's DLPNO-CCSD(T) less its local MP2 in triple zeta, with its normal cut-offs, but for a tight one on pairs and looser ones on triples. The bases are jun-cc-pV(n+d)Z for H, B to F and Al to Cl, cc-pwCVnZ for the d block, and aug-cc-pwCVnZ less its highest diffuse shell for the heavier p block, with core potentials from Cu on. The d block's outer cores and the heavier p block's d shells are correlated, and other cores are frozen. On 14 small reactions of ours, the local approximation was 0.014 eV (0.6% of their mean size) from canonical CCSD(T) on average, and at most 0.04 eV (3%), and bound every complex a little too weakly.", "charges_and_bond_orders": "Charges, Wiberg's bond orders (both in intrinsic atomic orbitals) and frontier levels are ωB97M-V's in SMD. Atoms are numbered by their lines in that point's own structure, and angles are in degrees.", "free_energies": "A free energy adds to each method's energy the zero-point and thermal terms of a rigid rotor and harmonic oscillator, with Grimme's free-rotor entropy for soft modes, at 1 mol/L. Each state is the lowest arrangement that was found for it, with no symmetry number or entropy of conformers, so values are for one bond. Changes of conformer and of hydrogen bonds, the moves of protons away from an intermediate's centre or within the reactants' and products' complexes, and a metal's uptake of water are all taken to be fast.", "barriers_and_rates": "The barrier is the largest rise in free energy along the path, from the separate reactants, their complex, or any intermediate that is reached before that rise's top. B3LYP-D4, with estimated thermal terms, judges which minima off the path are so reached. But where such a minimum seemed deep enough to raise the barrier, and its way in lay within about 30 kJ/mol of that top, ωB97M-V at 25 °C settles it for all methods. Every method's barrier is along the path that is lowest by ωB97M-V, which needn't be its own lowest. Rates are Eyring's, with no tunnelling or recrossing. The continuum is that of pure water at 25 °C at every temperature, which is a rough stand-in for a hot or concentrated bath, and its own entropy is counted in the energy. Bringing molecules together costs a gas's entropy here, so a barrier from the separate reactants probably grows too fast with temperature, by roughly 15 kJ/mol in 100 K, and these rates give no reliable activation energy."}, "known_errors": "These calculations missed their check against measurements, in every method. On 31 measured rates of molecules in water, ωB97M-V's barriers are 13 kJ/mol (17%) off on average, which is over a hundredfold in rate. It orders 49 of 53 clearly different pairs of molecules' rates rightly, but its differences are about as far off as the measured ones are large. Against 19 etch rates of Si, Ge and their compounds, each taken as one site's barrier, it's 27 kJ/mol (30%) off, and orders only 16 of 21 clear pairs rightly, so it doesn't predict selectivities. Its 22 activation energies are 30 kJ/mol (51%) too low on average. No molecule tested an oxidation, fluoride's attack on Si, or any bond of Si or Ge but Si–O, and nothing tested HfO₂, ZrO₂, a low-k film or any III–V compound but AlN. For bonds of Ge, ωB97M-V rightly makes SiGe slower than Si in TMAH, but with a barrier 40 kJ/mol (46%) too high. That of Ge in H₂O₂ is 57 (83%) too high, which wrongly makes it slower than Si there, though it really etches far faster. In our own tests, three new searches in place of the one, with an earlier and less thorough way of following them up, moved 102 barriers by 4 kJ/mol (6%) on average, 13 of them by over 10, and by at most 26. Converging and vibrating the structures again in a triple-zeta basis on every atom moved 21 smaller cases' barriers by 1.2 kJ/mol (1.4%) on average, and by at most 4. The forces leave out the grid's response. Adding it, on a finer grid, moved 34 structures' free energies by 0.3 kJ/mol on average (0.4% of a typical barrier), and by at most 3.", "separate_reactants": {"about": "The zero of every level is the cluster alone at 1 mol/L, and the etchant together with its waters at 1 mol/L, each in the continuum. That leaves out the coming together of HF₂⁻ and NH₄⁺ from a dilute bath, whose free energy is +11 kJ/mol by ωB97M-V at 1 mol/L, from three waters round each.", "cluster": {"centre": "Ge2", "centre's_charge": 0.23, "centre's_neighbours": [{"atoms": "Ge2–H6", "group": "H, which leaves", "length_ang": 1.542, "bond_order": 0.97, "charge": -0.09}, {"atoms": "Ge2–Si1", "group": "SiH₃", "length_ang": 2.39, "bond_order": 1.01, "charge": 0.43, "angle_from_the_leaving_atom": 111}, {"atoms": "Ge2–H7", "group": "H", "length_ang": 1.542, "bond_order": 0.97, "charge": -0.09, "angle_from_the_leaving_atom": 108}, {"atoms": "Ge2–H8", "group": "H", "length_ang": 1.542, "bond_order": 0.97, "charge": -0.09, "angle_from_the_leaving_atom": 108}], "highest_filled_eV": -10.049, "lowest_empty_eV": 1.314}, "etchant_with_its_waters": {"molecules": "HF₂⁻ + NH₄⁺ + 3 H₂O", "highest_filled_eV": -11.541}}, "mechanism": "direct: no adduct of the new group was found to lie on the path", "lowest_path_found": [{"point": "the reactants' complex", "molecules": "GeSiH₆ + HF₂⁻ + NH₄⁺ + 3 H₂O", "free_energy_at_25_C_kJ_per_mol": {"ωB97M-V": 28.2, "PBE0-D3(BJ)": 27.3, "r²SCAN-D4": 28.2, "LC-ωPBE-D3(BJ)": 26.4, "ωB97M-V in C-PCM": 38.0}, "energy_without_thermal_terms_by_ωB97M-V_kJ_per_mol": -21.3, "centre": "Ge2", "centre's_charge": 0.22, "centre's_neighbours": [{"atoms": "Ge2–H3", "group": "H, which leaves", "length_ang": 1.54, "bond_order": 0.97, "charge": -0.09}, {"atoms": "Ge2–Si1", "group": "SiH₃", "length_ang": 2.389, "bond_order": 1.01, "charge": 0.42, "angle_from_the_leaving_atom": 112}, {"atoms": "Ge2–H13", "group": "H", "length_ang": 1.544, "bond_order": 0.97, "charge": -0.09, "angle_from_the_leaving_atom": 108}, {"atoms": "Ge2–H14", "group": "H", "length_ang": 1.543, "bond_order": 0.97, "charge": -0.08, "angle_from_the_leaving_atom": 108}]}, {"point": "saddle 1", "what": "Between the two ends of its descents, Ge2–F4 forms, Ge2–H3 breaks and H15 moves from F5 to H3.", "unstable_mode_per_cm": "543i", "that_mode_mostly_changes": ["F5–H15", "H3–H15", "Ge2–H3"], "free_energy_at_25_C_kJ_per_mol": {"ωB97M-V": 131.4, "PBE0-D3(BJ)": 127.4, "r²SCAN-D4": 119.7, "LC-ωPBE-D3(BJ)": 135.4, "ωB97M-V in C-PCM": 134.2}, "energy_without_thermal_terms_by_ωB97M-V_kJ_per_mol": 82.6, "centre": "Ge2", "centre's_charge": 0.53, "centre's_neighbours": [{"atoms": "Ge2–H3", "group": "H₂, which leaves", "length_ang": 1.927, "bond_order": 0.35, "charge": -0.25}, {"atoms": "Ge2–Si1", "group": "SiH₃", "length_ang": 2.383, "bond_order": 0.98, "charge": 0.43, "angle_from_the_leaving_atom": 86}, {"atoms": "Ge2–F4", "group": "F", "length_ang": 1.985, "bond_order": 0.36, "charge": -0.66, "hydrogen_bonds_accepted": 1, "angle_from_the_leaving_atom": 178}, {"atoms": "Ge2–H13", "group": "H", "length_ang": 1.531, "bond_order": 0.94, "charge": -0.09, "angle_from_the_leaving_atom": 89}, {"atoms": "Ge2–H14", "group": "H", "length_ang": 1.535, "bond_order": 0.94, "charge": -0.08, "angle_from_the_leaving_atom": 86}], "other_changing_bonds": [{"atoms": "H3–H15", "length_ang": 0.994, "bond_order": 0.44}, {"atoms": "F5–H15", "length_ang": 1.177, "bond_order": 0.37}]}, {"point": "the products' complex", "molecules": "GeSiH₅F₂⁻ + NH₄⁺ + H₂ + 3 H₂O", "free_energy_at_25_C_kJ_per_mol": {"ωB97M-V": 18.7, "PBE0-D3(BJ)": 31.6, "r²SCAN-D4": 20.5, "LC-ωPBE-D3(BJ)": 24.9, "ωB97M-V in C-PCM": 21.6}, "energy_without_thermal_terms_by_ωB97M-V_kJ_per_mol": -14.7, "centre": "Ge2", "centre's_charge": 0.72, "centre's_neighbours": [{"atoms": "Ge2–H3", "group": "H₂, which leaves", "length_ang": 3.785, "bond_order": 0, "charge": -0.0}, {"atoms": "Ge2–Si1", "group": "SiH₃", "length_ang": 2.386, "bond_order": 0.97, "charge": 0.4}, {"atoms": "Ge2–F4", "group": "F", "length_ang": 1.998, "bond_order": 0.36, "charge": -0.66, "hydrogen_bonds_accepted": 1}, {"atoms": "Ge2–F5", "group": "F", "length_ang": 2.031, "bond_order": 0.34, "charge": -0.67, "hydrogen_bonds_accepted": 1}, {"atoms": "Ge2–H13", "group": "H", "length_ang": 1.535, "bond_order": 0.93, "charge": -0.12}, {"atoms": "Ge2–H14", "group": "H", "length_ang": 1.536, "bond_order": 0.94, "charge": -0.1}], "imaginary_modes_counted_as_real_per_cm": ["8i"]}], "barrier": {"at_25_C_kJ_per_mol": {"ωB97M-V": 131.4, "PBE0-D3(BJ)": 127.4, "r²SCAN-D4": 119.7, "LC-ωPBE-D3(BJ)": 135.4, "ωB97M-V in C-PCM": 134.2}, "range_over_the_methods_kJ_per_mol": 15.7, "that_range_as_percent_of_ωB97M-V's_barrier": 12, "by_ωB97M-V_it_runs": "from the separate reactants to saddle 1", "its_parts_by_ωB97M-V_kJ_per_mol": {"energy_in_a_vacuum": 71.9, "the_continuum": 10.7, "zero_point_energy": 0.6, "thermal_enthalpy": 1.0, "minus_T_times_entropy": 47.2}, "the_same_rise_by_the_structures'_B3LYP-D4_kJ_per_mol": 132.8}, "rates": [{"celsius": 25, "barrier_by_ωB97M-V_kJ_per_mol": 131.4, "log10_of_the_rate_per_second_with_1_mol_per_L_of_etchant_with_its_parts_together": {"ωB97M-V": -10.2, "PBE0-D3(BJ)": -9.5, "r²SCAN-D4": -8.2, "LC-ωPBE-D3(BJ)": -10.9, "ωB97M-V in C-PCM": -10.7}}, {"celsius": 80, "barrier_by_ωB97M-V_kJ_per_mol": 140.6, "log10_of_the_rate_per_second_with_1_mol_per_L_of_etchant_with_its_parts_together": {"ωB97M-V": -7.9, "PBE0-D3(BJ)": -7.3, "r²SCAN-D4": -6.2, "LC-ωPBE-D3(BJ)": -8.5, "ωB97M-V in C-PCM": -8.3}}], "net_reaction": {"about": "That bond's reaction with the neutral reagent, between separate molecules in the continuum with no explicit water, each at 1 mol/L but for water, which is pure. Against eight measured equilibria, ωB97M-V's net reactions are 28 kJ/mol (109%) too favourable for the four in which HF replaces a borate's OH, and 6 (47%) off on average for the rest. Against the NBS tables (Wagman et al., J. Phys. Chem. Ref. Data 11, Suppl. 2, 1982), ωB97M-V in SMD hydrates a lone HF 14 kJ/mol (43%) too weakly, and a water 4 kJ/mol (16%) too strongly, which by itself makes the side with HF too high.", "smiles": "F + [SiH3][GeH3] >> [F][GeH2][SiH3] + [H][H]", "free_energy_at_25_C_kJ_per_mol": {"ωB97M-V": -25.3, "PBE0-D3(BJ)": -16.9, "r²SCAN-D4": -29.1, "LC-ωPBE-D3(BJ)": -20.6, "CCSD(T)": -17.2, "ωB97M-V in C-PCM": -25.4}, "energy_without_thermal_terms_by_ωB97M-V_kJ_per_mol": -21.6}, "starts_in_the_search": 11432, "series": ["Ge–H, with H or SiH₃ on the centre, in which what changes is the number of SiH₃ groups on the centre", "Ge(SiH₃)–H, with H or OH on the centre, in which what changes is the number of OH groups on the centre", "Ge(SiH₃)–H, with H or F on the centre, in which what changes is the number of F groups on the centre", "GeH₂(SiH₃)–H with each etchant"], "structures_ang": {"the separate cluster": ["Si -0.064 -1.006 -0.659", "Ge 0.063 0.990 0.649", "H -1.444 -1.201 -1.174", "H 0.865 -0.924 -1.816", "H 0.305 -2.189 0.162", "H -0.323 2.220 -0.197", "H 1.495 1.201 1.182", "H -0.896 0.911 1.854"], "the reactants' complex": ["Si 1.076 1.049 -1.714", "Ge 2.713 0.965 0.024", "H 2.555 -0.294 0.897", "F -2.821 -0.546 0.267", "F -2.676 1.744 0.515", "N -0.479 -0.963 1.664", "O -0.370 1.884 2.006", "O -1.668 -1.864 -1.748", "O 0.671 -2.485 -0.443", "H -0.294 0.972 -1.154", "H 1.269 -0.077 -2.664", "H 1.212 2.324 -2.466", "H 2.589 2.203 0.938", "H 4.134 0.961 -0.577", "H -2.761 0.693 0.382", "H 0.144 -1.439 0.978", "H -0.477 -1.474 2.552", "H -1.439 -0.941 1.258", "H -0.193 0.025 1.822", "H 0.319 2.406 1.568", "H -1.164 1.970 1.434", "H -1.559 -1.265 -2.502", "H -2.128 -1.327 -1.057", "H -0.106 -2.276 -1.019", "H 1.453 -2.244 -0.962"], "saddle 1": ["Si -2.432 0.706 -0.670", "Ge -1.536 -0.158 1.362", "H -1.549 1.670 1.972", "F -1.551 -2.060 0.793", "F 0.180 2.839 1.374", "N 1.773 1.324 -0.292", "O 0.606 -2.409 -0.652", "O 2.620 -1.179 0.795", "O 0.681 -0.270 -2.383", "H -1.565 1.798 -1.177", "H -2.557 -0.344 -1.713", "H -3.780 1.264 -0.386", "H -0.031 -0.204 1.637", "H -2.462 -0.439 2.554", "H -0.751 2.197 1.701", "H 2.547 1.905 -0.628", "H 0.689 -3.324 -0.958", "H 1.249 0.940 -1.106", "H 1.150 1.895 0.321", "H -0.232 -2.369 -0.118", "H 1.923 -1.699 0.327", "H 2.432 -1.302 1.737", "H 2.151 0.507 0.234", "H -0.145 -0.193 -2.881", "H 0.590 -1.092 -1.844"], "the products' complex": ["Si -0.646 -1.544 -1.715", "Ge -2.023 -0.401 -0.137", "H -0.444 2.700 1.352", "F -2.141 1.261 -1.241", "F -1.939 -2.075 1.010", "N 1.430 0.144 1.786", "O 0.114 2.448 -1.846", "O 0.413 -2.450 2.078", "O 2.111 0.922 -0.811", "H -1.366 -2.751 -2.200", "H -0.301 -0.700 -2.887", "H 0.612 -1.989 -1.063", "H -1.433 0.409 1.026", "H -3.552 -0.538 -0.183", "H -0.016 3.267 1.626", "H 0.693 0.781 2.107", "H 2.257 0.269 2.378", "H 1.671 0.382 0.791", "H 1.086 -0.846 1.864", "H -0.755 2.010 -1.646", "H 0.154 2.498 -2.813", "H 0.879 -3.094 1.523", "H -0.491 -2.364 1.670", "H 1.385 1.453 -1.232", "H 2.302 0.207 -1.436"]}, "run_times": ["search by a learned potential (OrbMol-v2) plus a model of solvation (25 atoms): 704 s on 32 vCPUs (AMD EPYC).", "convergence of saddles, with the descents to their ends, by B3LYP-D4 in C-PCM water, in PySCF (25 atoms): 621 s on 8 vCPUs (Intel Xeon).", "relaxation of the lowest candidates by B3LYP-D4 in C-PCM water, in PySCF, 2 runs (25 atoms): 407 to 483 s each on 8 vCPUs (Intel Xeon).", "vibrations by B3LYP-D4 in C-PCM water, in PySCF, 4 runs (17 to 25 atoms): 161 to 778 s each on 16 vCPUs (AMD EPYC).", "search by a learned potential (OrbMol-v2) plus a model of solvation, 4 runs (2 to 8 atoms): 11 to 25 s each on 4 vCPUs (AMD EPYC).", "relaxation of the lowest candidates by B3LYP-D4 in C-PCM water, in PySCF, 5 runs (2 to 17 atoms): 12 to 150 s each on 4 vCPUs (AMD EPYC).", "vibrations by B3LYP-D4 in C-PCM water, in PySCF, 4 runs (2 to 8 atoms): 4 to 81 s each on 4 vCPUs (AMD EPYC, Intel Xeon).", "search by a learned potential (OrbMol-v2) plus a model of solvation (17 atoms): 483 s on 16 vCPUs (AMD EPYC).", "def2-TZVPD single points in PySCF, in four functionals in SMD water, and in ωB97M-V also in C-PCM and a vacuum, 8 runs (2 to 25 atoms): 5 to 668 s each on 4 vCPUs (AMD EPYC, Intel Xeon)."]}